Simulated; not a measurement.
{"formula": "Mg3RuPd2Sn3", "space_group": "P-62m", "property": "electric field gradients and quadrupole couplings", "method": {"name": "r²SCAN", "program": "our DFT code", "known_error": "In our tests on 74 crystals, 83 quadrupole couplings of various elements lay typically 10% from the measured ones, and within 25% four times in five, though small ones can be far off."}, "notes": ["The gradients are for atoms at rest. Vzz is the tensor's principal value of largest size. A coupling is the size of eQVzz/h, for the isotope's tabulated quadrupole moment Q (Stone, IAEA, INDC(NDS)-0833, 2021).", "Spin–orbit coupling is left out, which can move the gradients at and beside Sn. In our tests it moved some heavy elements' by next to nothing, and Bi's in Bi₂Se₃ by over half.", "The gradient at Pd is what is left of large parts that cancel. In our repeats of gradients over 0.3 × 10²¹ V/m² that passed our other checks, our DFT code's and VASP's sizes differed by over a quarter at 3 of 36 sites of Pd and 12 of 55 of Pt."], "caution": "Some of these results are doubtful; see the notes after them.", "values": {"sites": {"Mg": {"Vzz_1e21_V_per_m2": 0.59, "asymmetry": 0.12, "Vzz_axis": "along c", "isotope": "25Mg", "quadrupole_coupling_size_MHz": 2.83, "highest_NQR_line_MHz": 0.846}, "Ru": {"Vzz_1e21_V_per_m2": 10.7, "asymmetry": 0.0, "isotope": "101Ru", "quadrupole_coupling_size_MHz": 119, "highest_NQR_line_MHz": 35.7}, "Pd": {"Vzz_1e21_V_per_m2": 4.18, "asymmetry": 0.0, "isotope": "105Pd", "quadrupole_coupling_size_MHz": 66.7, "highest_NQR_line_MHz": 20.0}, "Sn": {"Vzz_1e21_V_per_m2": -11.6, "asymmetry": 0.71}}}, "structure": {"cell": {"a": 7.566, "c": 3.369}, "sites": [["Mg", "3f", 0.3845, 0, 0], ["Ru", "1a", 0, 0, 0], ["Pd", "2d", "1/3", "2/3", 0.5], ["Sn", "3g", 0.7203, 0, 0.5]], "relaxed_in": "r²SCAN", "starting_structure": "a calculated one from the Alexandria database"}, "ground_state": {"method": "r²SCAN", "program": "our DFT code", "energy_above_hull_meV_per_atom": 8, "magnetic_order": "none"}, "notes_on_the_results": {"notes": ["At Ru, Pd and Sn, a coarser mesh of k-points may change the gradient by up to a quarter, or by 0.04 × 10²¹ V/m² where it is small."]}, "run_times": {"this_property": ["Our DFT code, r²SCAN single point with electric field gradients (9 atoms, 2,904 k-points): 19 s on 16 vCPUs (AMD EPYC).", "Our DFT code, r²SCAN single point with electric field gradients (9 atoms, 1,539 k-points): 42 s on 4 vCPUs (AMD EPYC).", "Together these used 7.9 vCPU-minutes."]}}